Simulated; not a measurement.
{"material": "amorphous Ta₀.₆Sc₀.₄O₂.₁ on monolayer MoS₂", "family": "amorphous insulators on monolayer channels", "design": {"channel": "MoS2", "host": "Ta", "guest": "Sc", "share": 0.4, "nitrogen": 0}, "what": "one periodic stack of amorphous Ta₀.₆Sc₀.₄O₂.₁ and monolayer MoS₂, with two interfaces", "formula": "Mo12Sc14Ta22H8O80S24", "method": "A stack is periodic, with one perfect trigonal prismatic sheet of 12 formula units between the two faces of a film of the insulator. The film was melted and quenched alone by the learned potential PET-MAD, with every mass set to 25 u, and four hydrogens on each face, which extra anions balance (two H₂O in an oxide). Restraints kept it within 21 Å, the anions apart, and each hydrogen on an anion near its face. That potential, with D3's dispersion, laid the sheet on the film and set the stack's height. Then r²SCAN+rVV10 relaxed its atoms for up to about eight steps at Γ, and r²SCAN at one other k-point lined up the sheet and the film's middle by the potentials at their atoms. The insulator's edges are medians over 6 cells of the glass alone, which PET-MAD quenched and r²SCAN relaxed. They are from PBE0 with 1/ε∞ of exact exchange, in one snapshot of PET-MAD's zero-point and 300 K vibrations. The sheet is cut from the 2H crystal, as r²SCAN+rVV10 relaxes that. Its edges are the free sheet's in HSE06, each moved as spin–orbit coupling moves r²SCAN's. The code is our DFT code, but for the crystal, the spin–orbit shifts and the glass's ε∞, which are VASP's.", "check_against_measurements": {"summary": "This method failed its check, against 20 barriers for holes by photoemission on MoS₂ and WS₂ of one or more layers. A change of insulator was 1.31 eV off (root mean square), where 0.5 was allowed and predicting no change gives 1.28. The values were 1.0 eV off, and the worst, one each of TiO₂ and ZnO, 2.5 eV. Three changes of channel on silica were 0.95 eV off, against 0.57. Six conduction edges by internal photoemission were from 0.4 eV too low to 1.4 eV too high. These figures are from before hydrogen was tethered to the anions in the melt. The channel's gap, which the barrier for electrons subtracts, is unchecked, as are the density, the permittivity and the bonds.", "properties": {}}, "caveats": ["The barriers rest on the dipoles of the film's faces, which the potential and the assumed amount of hydrogen set, and the standard errors leave that out. The potential feels no long-range field, and nothing keeps a film unpolarised. So a stack's barriers are for the film's middle, between faces whose own can differ by 2 eV. An insulator that is grown on a sheet may meet it quite differently, and its screening of the sheet's gap isn't included.", "A stack has a gap if r²SCAN gives it over 0.3 eV at its one k-point. The others are averaged in, and the mean is unsound if they are the majority.", "By our own rule, a cell is partly crystallised if its cations' strongest Bragg peak is over half a perfect crystal's. Glassy ones have 0.15 to 0.4 of it, and some lie between.", "The hybrid's gaps of these glasses can miss those of real films by about 2 eV either way. Silica's is 9.9 eV against a measured 8.9 (Afanas'ev and Stesmans, 2000).", "The quick quench leaves defects in some films, such as molecules of water, or silicon with under four anions."], "this_stack": {"electron_barrier_ev": 2.369, "hole_barrier_ev": 1.429, "r2scan_gap_at_one_k_point_ev": 2.141}, "mean_of_all_stacks": {"electron_barrier_ev": 1.823, "hole_barrier_ev": 1.975, "percent_with_a_gap": 100.0}, "partly_crystallised": false, "strongest_bragg_peak_of_the_cations": 0.329, "closest_pair_across_without_hydrogen": {"atoms": "S–O", "angstrom": 3.1}, "hydrogens_on_no_anion": 0, "oxygens_with_two_or_more_hydrogens": 1, "quench_ps": 14.1, "structure_from_learned_potential": {"lattice_angstrom": [[11.0, 0.0, 0.0], [-5.5, 9.526, 0.0], [0.0, 0.0, 27.427]], "sites_fractional": [["Mo", 0.1604, 0.6668, 0.0601], ["S", 0.8251, 0.3314, 0.0043], ["S", 0.8261, 0.3329, 0.117], ["Mo", 0.3265, 0.0005, 0.0599], ["S", 0.9936, 0.6679, 0.0042], ["S", 0.9939, 0.6675, 0.1167], ["Mo", 0.1606, 0.1668, 0.0598], ["S", 0.8272, 0.8336, 0.0033], ["S", 0.8268, 0.8332, 0.1157], ["Mo", 0.3266, 0.4993, 0.0595], ["S", 0.9938, 0.1672, 0.0033], ["S", 0.9936, 0.1665, 0.1165], ["Mo", 0.4932, 0.8333, 0.0596], ["S", 0.1594, 0.4997, 0.0034], ["S", 0.161, 0.5003, 0.1165], ["Mo", 0.4928, 0.3329, 0.0598], ["S", 0.1605, 0.0006, 0.0032], ["S", 0.1607, 0.0012, 0.1166], ["Mo", 0.6593, 0.6657, 0.0596], ["S", 0.3268, 0.333, 0.003], ["S", 0.3267, 0.3338, 0.1164], ["Mo", 0.8264, 0.0005, 0.0597], ["S", 0.493, 0.6663, 0.0029], ["S", 0.4926, 0.6662, 0.1162], ["Mo", 0.6586, 0.1661, 0.0603], ["S", 0.3263, 0.8337, 0.0033], ["S", 0.3271, 0.8341, 0.1165], ["Mo", 0.8261, 0.4995, 0.0603], ["S", 0.4932, 0.1666, 0.0033], ["S", 0.4925, 0.167, 0.1167], ["Mo", 0.9947, 0.8348, 0.06], ["S", 0.6602, 0.4991, 0.0032], ["S", 0.659, 0.4998, 0.1165], ["Mo", 0.9931, 0.3329, 0.0603], ["S", 0.6598, 0.0007, 0.0032], ["S", 0.6592, 0.0004, 0.1164], ["Sc", 0.2678, 0.6848, 0.6727], ["Sc", 0.7299, 0.9093, 0.4391], ["O", 0.144, 0.6379, 0.4421], ["O", 0.9867, 0.1962, 0.6346], ["O", 0.8595, 0.0465, 0.3879], ["O", 0.5836, 0.3768, 0.4398], ["O", 0.3518, 0.4598, 0.6848], ["O", 0.1873, 0.1656, 0.6811], ["O", 0.5701, 0.2276, 0.5164], ["Ta", 0.161, 0.8068, 0.7916], ["O", 0.2157, 0.963, 0.7278], ["O", 0.4654, 0.3779, 0.8603], ["O", 0.5784, 0.4887, 0.754], ["Ta", 0.9726, 0.5242, 0.7072], ["O", 0.6866, 0.7254, 0.4015], ["Ta", 0.2308, 0.9953, 0.3696], ["O", 0.0951, 0.9341, 0.6332], ["O", 0.8616, 0.3846, 0.4875], ["O", 0.5698, 0.7715, 0.3108], ["O", 0.4144, 0.1322, 0.4085], ["Ta", 0.9576, 0.2286, 0.8007], ["O", 0.1229, 0.9099, 0.3168], ["Ta", 0.7189, 0.4181, 0.4967], ["O", 0.7208, 0.4644, 0.5616], ["O", 0.9833, 0.3848, 0.3236], ["O", 0.7076, 0.8233, 0.5036], ["O", 0.7722, 0.1039, 0.7862], ["O", 0.5993, 0.9189, 0.5818], ["O", 0.7737, 0.5202, 0.8354], ["O", 0.3635, 0.4426, 0.4504], ["Ta", 0.719, 0.845, 0.5702], ["O", 0.034, 0.1131, 0.8186], ["O", 0.0745, 0.2489, 0.7448], ["O", 0.5216, 0.8143, 0.8393], ["Sc", 0.6074, 0.9033, 0.6709], ["O", 0.4961, 0.4624, 0.3725], ["O", 0.5335, 0.0129, 0.7361], ["O", 0.1211, 0.4927, 0.7109], ["O", 0.1688, 0.6857, 0.5382], ["O", 0.1445, 0.8807, 0.4228], ["O", 0.9773, 0.3259, 0.4085], ["O", 0.3718, 0.9375, 0.3543], ["O", 0.3666, 0.1288, 0.5972], ["O", 0.9904, 0.6433, 0.7617], ["O", 0.6909, 0.8665, 0.2133], ["Ta", 0.4741, 0.8494, 0.776], ["Sc", 0.4866, 0.6689, 0.373], ["O", 0.9975, 0.3556, 0.851], ["O", 0.6006, 0.2549, 0.7855], ["O", 0.8986, 0.3705, 0.767], ["O", 0.3901, 0.922, 0.4814], ["O", 0.1211, 0.9031, 0.5149], ["O", 0.2467, 0.1905, 0.4716], ["O", 0.2882, 0.7381, 0.7502], ["Sc", 0.9047, 0.2297, 0.4786], ["Ta", 0.0761, 0.0485, 0.5193], ["O", 0.9527, 0.0639, 0.4779], ["Ta", 0.3817, 0.2921, 0.4145], ["O", 0.8233, 0.082, 0.2938], ["Ta", 0.1169, 0.0818, 0.7598], ["Ta", 0.1996, 0.8056, 0.4804], ["Sc", 0.4085, 0.0948, 0.762], ["O", 0.9593, 0.4202, 0.59], ["O", 0.0699, 0.6625, 0.6628], ["O", 0.3346, 0.5387, 0.548], ["O", 0.5244, 0.4089, 0.6377], ["Ta", 0.1032, 0.5268, 0.383], ["O", 0.089, 0.6556, 0.346], ["Ta", 0.6929, 0.559, 0.4018], ["O", 0.8053, 0.5686, 0.3525], ["O", 0.8165, 0.1626, 0.5529], ["Ta", 0.2877, 0.0211, 0.6564], ["Ta", 0.9859, 0.017, 0.6495], ["Sc", 0.4331, 0.3506, 0.7063], ["O", 0.9589, 0.97, 0.7167], ["Sc", 0.4368, 0.5532, 0.6183], ["Ta", 0.7376, 0.8852, 0.2798], ["O", 0.6837, 0.1612, 0.3691], ["O", 0.1185, 0.6934, 0.8449], ["O", 0.5361, 0.8459, 0.4085], ["O", 0.9182, 0.4847, 0.9087], ["O", 0.2083, 0.5107, 0.6229], ["O", 0.6386, 0.1998, 0.6022], ["O", 0.0915, 0.9274, 0.8045], ["O", 0.8179, 0.3691, 0.6753], ["Ta", 0.8554, 0.1883, 0.3546], ["Sc", 0.9503, 0.5063, 0.8295], ["O", 0.1733, 0.2086, 0.558], ["Ta", 0.5995, 0.4134, 0.8103], ["O", 0.9344, 0.9604, 0.5705], ["O", 0.6902, 0.0734, 0.4665], ["O", 0.8019, 0.5953, 0.4601], ["Sc", 0.721, 0.2052, 0.7341], ["Sc", 0.1505, 0.3418, 0.679], ["O", 0.4476, 0.1736, 0.6919], ["O", 0.3568, 0.9371, 0.81], ["Sc", 0.6012, 0.0645, 0.5338], ["O", 0.5745, 0.8008, 0.7361], ["O", 0.1036, 0.3731, 0.5101], ["Ta", 0.5388, 0.3039, 0.5872], ["O", 0.2388, 0.178, 0.3687], ["O", 0.9555, 0.5807, 0.2546], ["O", 0.2762, 0.5565, 0.3679], ["O", 0.6274, 0.6635, 0.5887], ["O", 0.7445, 0.1141, 0.6727], ["Sc", 0.9608, 0.7036, 0.306], ["O", 0.8466, 0.8077, 0.288], ["O", 0.3461, 0.8928, 0.6522], ["O", 0.784, 0.9019, 0.6442], ["Ta", 0.8268, 0.2385, 0.6167], ["Ta", 0.2949, 0.3697, 0.513], ["O", 0.4537, 0.7214, 0.6482], ["Sc", 0.5262, 0.0221, 0.4151], ["Ta", 0.1373, 0.5117, 0.5598], ["O", 0.3173, 0.2191, 0.7702], ["O", 0.4519, 0.3794, 0.5424], ["H", 0.3374, 0.8526, 0.3355], ["H", 0.7395, 0.8512, 0.1867], ["H", 0.9723, 0.4287, 0.2941], ["H", 0.9092, 0.5563, 0.2236], ["H", 0.6053, 0.8103, 0.8458], ["H", 0.9407, 0.5655, 0.9289], ["H", 0.3662, 0.334, 0.8543], ["H", 0.9768, 0.4475, 0.9196]]}, "structure_after_r2scan": {"lattice_angstrom": [[11.0, 0.0, 0.0], [-5.5, 9.526, 0.0], [0.0, 0.0, 27.427]], "sites_fractional": [["Mo", 0.1143, 0.6408, 0.0577], ["S", 0.7789, 0.3058, 0.0012], ["S", 0.7798, 0.307, 0.1148], ["Mo", 0.2801, 0.9739, 0.0575], ["S", 0.9473, 0.642, 0.0015], ["S", 0.9472, 0.6409, 0.1145], ["Mo", 0.1135, 0.1408, 0.0574], ["S", 0.7806, 0.8078, 0.0004], ["S", 0.7802, 0.8067, 0.1133], ["Mo", 0.2806, 0.4739, 0.0573], ["S", 0.9468, 0.1412, 0.0004], ["S", 0.9466, 0.1402, 0.1145], ["Mo", 0.447, 0.8072, 0.0573], ["S", 0.1133, 0.4737, 0.0008], ["S", 0.1141, 0.4739, 0.1145], ["Mo", 0.4469, 0.3072, 0.0573], ["S", 0.1141, 0.9746, 0.0004], ["S", 0.1141, 0.9747, 0.1145], ["Mo", 0.6131, 0.6398, 0.057], ["S", 0.2803, 0.3071, 0.0003], ["S", 0.2804, 0.3074, 0.1142], ["Mo", 0.7799, 0.9745, 0.0573], ["S", 0.4469, 0.6405, 0.0001], ["S", 0.4472, 0.6405, 0.1142], ["Mo", 0.6129, 0.14, 0.0577], ["S", 0.2802, 0.8072, 0.0005], ["S", 0.2809, 0.8075, 0.1145], ["Mo", 0.7797, 0.4735, 0.0577], ["S", 0.4467, 0.1402, 0.0005], ["S", 0.4464, 0.1406, 0.1144], ["Mo", 0.948, 0.8086, 0.0575], ["S", 0.6137, 0.4733, 0.0001], ["S", 0.613, 0.4738, 0.1143], ["Mo", 0.9465, 0.307, 0.0578], ["S", 0.6133, 0.9742, 0.0003], ["S", 0.6131, 0.9737, 0.1143], ["Sc", 0.2853, 0.6892, 0.6742], ["Sc", 0.743, 0.9168, 0.4397], ["O", 0.1502, 0.6444, 0.4406], ["O", 0.9981, 0.2007, 0.6358], ["O", 0.8729, 0.0581, 0.3895], ["O", 0.6004, 0.3825, 0.4402], ["O", 0.3664, 0.4646, 0.6839], ["O", 0.1986, 0.1692, 0.6807], ["O", 0.5811, 0.2354, 0.5176], ["Ta", 0.1745, 0.8139, 0.7929], ["O", 0.2296, 0.9714, 0.7296], ["O", 0.4852, 0.3884, 0.8641], ["O", 0.5887, 0.5021, 0.7568], ["Ta", 0.9895, 0.5315, 0.707], ["O", 0.7002, 0.7324, 0.4025], ["Ta", 0.2448, 0.0039, 0.3698], ["O", 0.1104, 0.9367, 0.635], ["O", 0.8764, 0.393, 0.4889], ["O", 0.5818, 0.78, 0.3125], ["O", 0.428, 0.1394, 0.4087], ["Ta", 0.9708, 0.2352, 0.8005], ["O", 0.1376, 0.9211, 0.3166], ["Ta", 0.7333, 0.426, 0.4981], ["O", 0.7355, 0.4701, 0.5632], ["O", 0.9931, 0.3933, 0.323], ["O", 0.7262, 0.8362, 0.5046], ["O", 0.7834, 0.1134, 0.7882], ["O", 0.6167, 0.9289, 0.5831], ["O", 0.7921, 0.5354, 0.8349], ["O", 0.387, 0.4541, 0.452], ["Ta", 0.737, 0.8546, 0.5713], ["O", 0.0409, 0.1155, 0.8189], ["O", 0.0859, 0.2526, 0.7445], ["O", 0.5381, 0.821, 0.8397], ["Sc", 0.6172, 0.9104, 0.6692], ["O", 0.5134, 0.4694, 0.373], ["O", 0.5469, 0.0261, 0.7397], ["O", 0.1386, 0.5001, 0.7116], ["O", 0.1798, 0.6926, 0.5377], ["O", 0.1534, 0.8888, 0.4222], ["O", 0.988, 0.3356, 0.4084], ["O", 0.3837, 0.9427, 0.3551], ["O", 0.3809, 0.1355, 0.5995], ["O", 0.0084, 0.6524, 0.7611], ["O", 0.7006, 0.8742, 0.2142], ["Ta", 0.488, 0.8603, 0.7775], ["Sc", 0.4995, 0.6752, 0.3743], ["O", 0.0186, 0.366, 0.8499], ["O", 0.6146, 0.2701, 0.7864], ["O", 0.9137, 0.3788, 0.7663], ["O", 0.3983, 0.9263, 0.48], ["O", 0.1342, 0.9113, 0.5153], ["O", 0.2629, 0.2018, 0.4724], ["O", 0.3012, 0.748, 0.7517], ["Sc", 0.9192, 0.2379, 0.4784], ["Ta", 0.0927, 0.0592, 0.5198], ["O", 0.9691, 0.0748, 0.4788], ["Ta", 0.398, 0.3, 0.4153], ["O", 0.8333, 0.0873, 0.2947], ["Ta", 0.1282, 0.0866, 0.7606], ["Ta", 0.2082, 0.8113, 0.4799], ["Sc", 0.4219, 0.1055, 0.7652], ["O", 0.9735, 0.4256, 0.5906], ["O", 0.0892, 0.6676, 0.662], ["O", 0.3501, 0.5519, 0.5475], ["O", 0.5468, 0.4175, 0.6401], ["Ta", 0.1155, 0.535, 0.3817], ["O", 0.1111, 0.667, 0.343], ["Ta", 0.7082, 0.5668, 0.4029], ["O", 0.8279, 0.5791, 0.3557], ["O", 0.8315, 0.17, 0.5531], ["Ta", 0.3031, 0.027, 0.6585], ["Ta", 0.0015, 0.0219, 0.6499], ["Sc", 0.4518, 0.3619, 0.708], ["O", 0.9726, 0.9739, 0.7174], ["Sc", 0.4537, 0.5577, 0.6171], ["Ta", 0.7483, 0.8912, 0.2806], ["O", 0.6945, 0.1689, 0.3694], ["O", 0.1291, 0.6981, 0.846], ["O", 0.5484, 0.8513, 0.41], ["O", 0.9164, 0.4744, 0.9071], ["O", 0.2224, 0.5138, 0.623], ["O", 0.6529, 0.2057, 0.6029], ["O", 0.1058, 0.935, 0.8063], ["O", 0.8347, 0.3769, 0.6751], ["Ta", 0.8659, 0.1963, 0.3546], ["Sc", 0.9637, 0.5121, 0.8289], ["O", 0.1895, 0.2189, 0.5586], ["Ta", 0.6153, 0.4281, 0.8123], ["O", 0.9523, 0.9706, 0.5718], ["O", 0.7029, 0.0811, 0.4672], ["O", 0.8123, 0.6043, 0.4628], ["Sc", 0.7332, 0.2143, 0.7346], ["Sc", 0.1647, 0.3474, 0.6787], ["O", 0.461, 0.1811, 0.6944], ["O", 0.3694, 0.9446, 0.812], ["Sc", 0.6178, 0.0744, 0.535], ["O", 0.5813, 0.8101, 0.7348], ["O", 0.1195, 0.3825, 0.5104], ["Ta", 0.5534, 0.3107, 0.5887], ["O", 0.2544, 0.188, 0.3697], ["O", 0.9595, 0.5905, 0.2539], ["O", 0.2882, 0.5597, 0.3696], ["O", 0.6457, 0.6722, 0.5882], ["O", 0.7551, 0.1208, 0.6738], ["Sc", 0.9764, 0.7147, 0.3066], ["O", 0.8578, 0.8149, 0.29], ["O", 0.3683, 0.9031, 0.6561], ["O", 0.798, 0.9095, 0.645], ["Ta", 0.8416, 0.2448, 0.6174], ["Ta", 0.3108, 0.3815, 0.5139], ["O", 0.4674, 0.7257, 0.6462], ["Sc", 0.5381, 0.0276, 0.4157], ["Ta", 0.1517, 0.5204, 0.5603], ["O", 0.3271, 0.2271, 0.7708], ["O", 0.4647, 0.391, 0.5469], ["H", 0.3436, 0.8541, 0.3379], ["H", 0.7312, 0.8367, 0.1881], ["H", 0.9792, 0.4374, 0.2942], ["H", 0.9167, 0.5652, 0.2224], ["H", 0.6282, 0.833, 0.8481], ["H", 0.9301, 0.5543, 0.9263], ["H", 0.3855, 0.3479, 0.8597], ["H", 0.9818, 0.4464, 0.9188]]}, "definitions": "The barrier for holes is the channel's valence edge less the insulator's, and that for electrons is the insulator's conduction edge less the channel's. By our own rule, the glass's valence edge passes over one filled level for every 20 anions, which in oxides usually puts it 0.2 to 0.7 eV under the highest, and with nitrogen can put it further. Its conduction edge passes over up to as many empty levels that are spread over fewer than ten atoms.", "run_times": ["r²SCAN and HSE06 on the channel in our DFT code, 2 runs (3 to 12 atoms): 8 to 30 s each on 16 vCPUs (AMD EPYC, Intel Xeon).", "melt, quench and vibrations of the glass with PET-MAD, 6 runs (99 atoms): 2,067 to 2,148 s each on 4 vCPUs (AMD EPYC).", "r²SCAN relaxation of the glass in our DFT code, 6 runs (99 atoms): 135 to 538 s each on 16 vCPUs (AMD EPYC, Intel Xeon).", "levels of the glass in our DFT code, once with HSE06 and twice with dielectric-dependent PBE0, 6 runs (99 atoms): 218 to 419 s each on 16 vCPUs (AMD EPYC).", "melt and quench of the film with PET-MAD, 16 runs (124 atoms): 1,950 to 2,430 s each on 4 vCPUs (AMD EPYC).", "relaxation of the sheet on the film with PET-MAD and D3, 16 runs (160 atoms): 234 to 647 s each on 4 vCPUs (AMD EPYC, Intel Xeon).", "r²SCAN+rVV10 relaxation of the stack in our DFT code, 16 runs (160 atoms): 65 to 120 s each on 16 vCPUs (AMD EPYC, Intel Xeon)."]}